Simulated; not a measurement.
{"film": "amorphous Ga–Zn oxide (Ga:Zn = 5:1)", "defect": "an oxygen vacancy", "method": "Plane-wave PAW DFT in VASP 6.6.1, with the potentials In_d, Ga_d_GW, Zn, O and H, at 450 eV, in a periodic amorphous cell of about 72 metal atoms, made self-consistent at the one k-point (¼, ¼, ¼). Each run begins with a rough one in PBEsol, which in a charged cell gives a BRMIX warning, as it starts from neutral atoms. Every run is a single point at a structure that r²SCAN relaxed in our DFT code, in a cell that a learned potential had quenched. A defect's structure is a minimum from a search about one site. It needn't be the lowest there, nor its charge the stable one. The cell has one defect for about 100 O, and a uniform background cancels any charge. Its O are matched to the perfect film's by the least movement, which also names any vacant site, and a distance from the defect is from the nearest of that site and its H. The O K edge is the absorption of X-rays by one O's 1s electron, in the dipole approximation, as the mean of three polarisations. The cell is made self-consistent, without spin, with a whole 1s electron or half of one taken from that O and from the cell, in the meta-GGA r²SCAN or LAK. With that density held, the empty levels are found at four special k-points. A line's energy is its level, plus the cost in total energy of the whole hole in the same functional, plus one constant for each method, which puts crystalline ZnO's highest peak at 537.6 eV, the median of seven published spectra, which span 1.1 eV. Lines are Gaussians, 1 eV wide at half height, and there are no vibrations or excitations of a second electron. Everything is for 528 to 548 eV. The edge is where the cross-section first reaches 0.25 Mb, the mean energy is weighted by it, and a peak is a maximum that stands out by 3% of the highest. An initial-state shift is the depth of r²SCAN's 1s level with no hole, less the mean in the perfect cell. For that, the levels of the half of the atoms that lie furthest from the defect are aligned with the perfect cell's. The O is the hydroxyl's, or at a vacancy the one within 4 Å whose level the vacancy changes most, up or down. It's compared with the O at the same site of the perfect film. A film's spectrum would be the mean over all its O. In, Ga and Zn count as bonded to O within 2.65, 2.35 and 2.5 Å, and to H within 2.45, 2.2 and 2.25, and H to O within 1.3.", "film's_making": "The film is modelled by 8 cubic, periodic and stoichiometric cells of 174 atoms, with no surface and no hydrogen of their own. A learned potential cooled each from a melt, at 10 K/ps from 1,900 to 700 K, at no pressure. r²SCAN relaxed the cells to zero pressure, though a cube keeps a shear stress of about 1 GPa, and aged them: it put a vacancy (neutral, and +2) or a proton at each O, or a hydride beside each metal atom, relaxed, undid that and relaxed again, and kept any form that was over 0.04 eV lower with no O–O or metal–metal bond. A wider search can still find lower ones. A sputtered or ALD film isn't made so, and its structure may differ.", "known_errors": "At three sites in r²SCAN with a whole hole, a 3×3×3 mesh in place of the four k-points changed the cross-section by 1% on average, and moved the edge and peaks by at most 0.1 eV, though a faint peak can come or go. No larger cell was tried, and no second code has repeated a spectrum.", "lab_check": "Six measured peaks of crystalline β-Ga₂O₃, In₂O₃ and Mg(OH)₂ were compared with our nearest ones. On the scale that we had fixed beforehand, from the highest peaks of ZnO and MgO, r²SCAN's with a whole hole were 1.0 eV off on average, or 30% of the peaks' spacing, which misses our bar of 15%. That matched different peaks of MgO, so after seeing the spectra we set the scale here on ZnO alone. On it the miss is 0.5 eV (15%) with a whole hole in either functional, which is no fresh test. Half a hole does as well on the oxides, but gives no separate first peak in the hydroxide. The heights weren't checked, and we found no measured spectrum of a film like these or of a defect.", "series": "O K edges: oxygen vacancies in amorphous Ga–Zn oxide (Ga:Zn = 5:1)", "cell": {"name": "cell 1, site 151", "atoms_with_no_defect": "Ga60 Zn12 O102", "side_Å": 12.77, "film's_density_g/cm³": 5.2}, "charge": "0", "metals_about_the_vacant_site_in_the_perfect_film": "Ga2Zn2", "atoms_within_4_Å_of_the_defect_or_described_below,_by_their_numbers_in_this_cell,_xyz_in_Å": "the vacant site: 0.00 0.00 0.00; Zn 62: 0.80 -0.29 1.31; Ga 48: -1.56 -0.23 0.35; Zn 69: -0.04 2.13 0.58; O 88: -1.68 -0.46 -1.53; Ga 29: -0.03 -0.81 -2.19; O 156: 1.66 1.49 1.09; O 92: -0.35 2.37 -1.40; O 99: 1.59 0.09 -2.30; O 141: 2.06 -1.74 1.16; O 157: -2.15 -2.06 0.53; O 143: 0.55 -2.49 -1.71; O 154: -0.97 1.97 2.32; O 87: -2.95 1.07 0.60; Ga 39: 1.14 1.89 -2.36; Ga 3: 1.74 -2.77 -0.29; O 167: 0.77 -0.34 3.30; Ga 35: -0.25 1.15 3.76; O 146: -0.68 -0.40 -3.87; O 129: 0.33 -3.82 0.99; Ga 54: -1.34 -3.36 1.61", "O": "atom 156", "is": "the most changed O within 4 Å", "neighbours_(and_how_many_O_each_metal_has)": "Ga at 1.82 Å (5 O), Zn at 1.89 Å (4 O), Zn at 1.99 Å (3 O)", "from_the_defect_Å": 2.48, "in_the_perfect_film": "Ga at 1.86 Å (5 O), Zn at 1.96 Å (5 O), Zn at 1.97 Å (4 O), Ga at 2.14 Å (5 O)", "moved_from_there_Å": 0.9, "initial-state_shift_in_r²SCAN_eV": -1.17, "of_which_the_change_from_the_perfect_film_eV": -0.64, "absorption_in_the_perfect_film": {"cross-section_in_Mb_at_every_0.5_eV_from_528_eV": {"r²SCAN, whole hole": "0.00 0.00 0.00 0.00 0.00 0.00 0.01 0.03 0.09 0.19 0.38 0.63 0.90 1.18 1.16 0.90 0.71 0.61 0.54 0.51 0.53 0.65 0.81 0.88 0.79 0.67 0.69 0.76 0.73 0.65 0.64 0.64 0.56 0.47 0.43 0.42 0.40 0.37 0.38 0.38 0.36", "r²SCAN, half a hole": "0.00 0.00 0.00 0.00 0.00 0.01 0.03 0.06 0.11 0.20 0.33 0.53 0.81 1.08 1.15 0.99 0.80 0.71 0.64 0.53 0.55 0.73 0.90 0.97 0.87 0.81 0.88 0.91 0.85 0.84 0.88 0.81 0.67 0.59 0.58 0.57 0.51 0.49 0.48 0.46 0.43", "LAK, whole hole": "0.00 0.00 0.00 0.00 0.00 0.00 0.01 0.04 0.11 0.23 0.43 0.66 0.92 1.15 1.04 0.78 0.64 0.57 0.51 0.48 0.50 0.64 0.80 0.85 0.76 0.65 0.67 0.73 0.69 0.62 0.63 0.63 0.54 0.45 0.42 0.42 0.40 0.37 0.37 0.36 0.34"}, "peaks_in_eV_(and_Mb)": {"r²SCAN, whole hole": "534.7 (1.22), 539.4 (0.88), 541.6 (0.77)", "r²SCAN, half a hole": "534.9 (1.16), 539.4 (0.97), 541.4 (0.92), 543.0 (0.88)", "LAK, whole hole": "534.6 (1.16), 539.4 (0.86), 541.5 (0.73)"}, "edge_eV": {"r²SCAN, whole hole": 532.68, "r²SCAN, half a hole": 532.73, "LAK, whole hole": 532.56}, "mean_energy_eV": {"r²SCAN, whole hole": 539.4, "r²SCAN, half a hole": 539.82, "LAK, whole hole": 539.37}}, "absorption_with_the_defect": {"cross-section_in_Mb_at_every_0.5_eV_from_528_eV": {"r²SCAN, whole hole": "0.00 0.00 0.00 0.00 0.00 0.02 0.05 0.13 0.22 0.34 0.54 0.76 0.86 0.87 0.88 1.00 1.16 1.09 0.85 0.64 0.54 0.51 0.48 0.45 0.45 0.48 0.49 0.51 0.53 0.49 0.43 0.38 0.37 0.38 0.40 0.40 0.39 0.38 0.35 0.37 0.41", "r²SCAN, half a hole": "0.00 0.00 0.00 0.01 0.02 0.05 0.10 0.15 0.20 0.29 0.44 0.62 0.74 0.77 0.84 1.13 1.35 1.28 1.06 0.84 0.75 0.69 0.61 0.59 0.61 0.60 0.59 0.65 0.66 0.59 0.50 0.44 0.44 0.47 0.46 0.47 0.46 0.42 0.40 0.43 0.48", "LAK, whole hole": "0.00 0.00 0.00 0.00 0.01 0.02 0.06 0.14 0.23 0.36 0.54 0.73 0.85 0.89 0.92 1.03 1.14 0.99 0.76 0.61 0.51 0.49 0.46 0.43 0.44 0.46 0.46 0.49 0.52 0.48 0.42 0.38 0.38 0.39 0.38 0.37 0.38 0.37 0.34 0.36 0.41"}, "peaks_in_eV_(and_Mb)": {"r²SCAN, whole hole": "536.1 (1.16), 542.0 (0.53), 545.1 (0.41)", "r²SCAN, half a hole": "536.1 (1.36), 541.8 (0.67), 544.6 (0.48)", "LAK, whole hole": "536.0 (1.14), 542.0 (0.52)"}, "edge_eV": {"r²SCAN, whole hole": 532.14, "r²SCAN, half a hole": 532.31, "LAK, whole hole": 532.11}, "mean_energy_eV": {"r²SCAN, whole hole": 538.74, "r²SCAN, half a hole": 539.03, "LAK, whole hole": 538.69}}, "change_from_the_perfect_film_eV": {"edge": {"r²SCAN, whole hole": -0.54, "r²SCAN, half a hole": -0.41, "LAK, whole hole": -0.46}, "mean energy": {"r²SCAN, whole hole": -0.66, "r²SCAN, half a hole": -0.79, "LAK, whole hole": -0.68}}, "run_times": ["r²SCAN ground state, with core levels and field gradients, in VASP, 2 runs (173 to 174 atoms): 474 to 551 s each on 16 vCPUs (Intel Xeon).", "r²SCAN single point with a core hole, and its absorption at that density, in VASP, 2 runs (173 to 174 atoms): 1,269 to 2,283 s each on 16 vCPUs (Intel Xeon).", "r²SCAN single point with half a core hole, and its absorption at that density, in VASP, 2 runs (173 to 174 atoms): 1,653 to 1,665 s each on 16 vCPUs (AMD EPYC).", "LAK single point with a core hole, and its absorption at that density, in VASP, 2 runs (173 to 174 atoms): 2,355 to 2,372 s each on 16 vCPUs (AMD EPYC).", "LAK ground state, with core levels and field gradients, in VASP, 2 runs (173 to 174 atoms): 617 to 762 s each on 16 vCPUs (AMD EPYC, Intel Xeon)."]}